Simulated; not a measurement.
{"formula": "Ba4Hf3O10", "space_group": "I4/mmm", "property": "self-trapping of a carrier as a small polaron", "of": {"carrier": "electron"}, "method": {"name": "r²SCAN supercell at one k-point, searched from several distortions in PBEsol, with the carrier's self-interaction avoided by taking its energy from an orbital of the distorted, neutral cell and its forces from a run with a twentieth of it", "program": "VASP 6.6.1, with our DFT code for the permittivities", "known_error": "In 34 cases in oxides and halides, of which only three were free holes, it agreed with measurement on whether a carrier traps itself."}, "notes": ["A starting distortion around a single atom was calculated for Hf and Ba, and for no other element.", "Only a few of the crystal's bonds and sites were distorted, so a trap elsewhere isn't ruled out.", "The values leave out spin–orbit coupling.", "The remaining notes are on the crystal's structure and ground state.", "The gap in r²SCAN is typically 20 to 30% too narrow, by our tests."], "structure": {"cell": {"a": 4.175, "c": 30.163}, "sites": [["Ba", "4e", 0, 0, 0.2963], ["Ba", "4e", 0, 0, 0.4312], ["Hf", "2a", 0, 0, 0], ["Hf", "4e", 0, 0, 0.1394], ["O", "4c", 0, 0.5, 0], ["O", "4e", 0, 0, 0.0693], ["O", "4e", 0, 0, 0.2082], ["O", "8g", 0, 0.5, 0.1386]], "relaxed_in": "r²SCAN", "starting_structure": "a calculated one from the Alexandria database"}, "values": {"trapping_energy_eV": 0.0}, "ground_state": {"method": "r²SCAN", "program": "our DFT code", "energy_above_hull_meV_per_atom": 0, "magnetic_order": "none"}, "notes_on_the_results": {"notes": ["The supercell has 85 atoms, and its images lie 9.3 Å apart. In that cell, at one mean-value k-point, away from Γ, VASP relaxed five starting distortions with PBEsol, in which none bound the electron, and then the likeliest of them with r²SCAN. In r²SCAN, at that k-point, the undistorted cell's lowest empty orbital is 63% on Ba and 35% on Hf, counting only what lies within spheres about the atoms, which would miss much of it if it is s-like.", "No self-trapped electron was found. From the likeliest starting structure it spread too far to count as localised in both functionals, even when the forces that it exerts on the atoms were artificially increased. So the trapping energy is given as 0. A large polaron, wider than the cell, isn't ruled out."]}, "run_times": {"this_property": ["Our DFT code, r²SCAN single point (17 atoms, 49 k-points): 12 s on 4 vCPUs (AMD EPYC).", "Our DFT code, r²SCAN DFPT Γ-point phonons, permittivity and Born charges with their ground state (17 atoms, 49 k-points, further k-points of its own for the field's response): 48 s on 16 vCPUs (AMD EPYC).", "pydefect, finite-size charge corrections, 4 runs: 3 s each on 4 vCPUs (AMD EPYC), summing to 12 s."]}}